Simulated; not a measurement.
{"series": "O on the dangling bonds in a stack of SiO₂ on strained Si₀.₅Ge₀.₅(001)", "what_changes": "the site", "about": "These values are gathered from the members' own records, and the series may have further members that aren't given here. A pair of members is compared in the methods that have both. The methods disagree on it if two put it in opposite orders, each by more than any stated margin, and it's otherwise too close to tell if one is within that margin. Signs are counted likewise. A percentage is null where the mean size is within the margin. Agreement between methods doesn't show that they're right.", "quantities": [{"quantity": "the binding energy against the free atoms or radicals, in eV, with the Fermi level at mid-gap in Si₀.₅Ge₀.₅", "methods_and_checks": ["Plane-wave PAW DFT, with waves that fade out about a cutoff of 510 eV and end at 561, the one k-point (¼, ¼, ¼) and 0.01 eV of Gaussian smearing. The meta-GGA r²SCAN and the screened hybrid HSE06 each relaxed all the atoms, at a fixed lattice. The learned potential PET-MAD proposed the forms. Each defect is in its lowest held charge, and a group such as OH is whole unless a note says otherwise. A layer's band edges are calculated apart, in the same functional on a k-mesh, and lined up by the potential at its inner atoms. They are the bulk material's, and lack a thin layer's confinement, though a monolayer's are those of the lone sheet. A crystal's have r²SCAN's shift from spin–orbit coupling, which nothing else has, and a glass's lie in the tails of its bands. Against 10 measured activation energies of H₂'s reaction with dangling bonds and of the H's loss, with zero-point terms, HSE06 was 0.35 eV off on average (16% of their size). That missed our marks, but beat predicting no change between like cases. The others' mean misses were: HISS 0.36 eV (17%), r²SCAN 0.39 eV (18%). At the Si and Ge of a channel, its barriers counted from H₂ in the gas were on average 0.33 eV too low (21%), and its energies to free an H atom 0.48 eV too high (18%). Some of the measured barriers count from H₂ dissolved in the oxide, which could move that first error by 0.1 eV (6%) either way. Those are all in Si, SiGe, SiC or SiO₂, and no other material's, passivant's or step's energy was checked. r²SCAN's anharmonic X–H stretches were on average 2.6% from 12 measured ones, some of them on free surfaces. That failed our check, as it did no better between like cases than predicting no change. Against 10 measured levels of dangling bonds at Si and SiC under SiO₂, HSE06 was 0.58 eV off on average (28% of the gap). That failed our check, as it did no better between like cases than predicting no change. On Si its +1/0 levels were on average 0.31 eV too low (28%), and its 0/−1 levels 0.13 eV too high (12%). On SiC those of a C adatom over a second-layer C, which may not be the measured centre, were 2.01 eV too high (62%). Against 46 measured levels of main-group defects in bulk crystals, placed in the middle of such stacks' channels, HSE06 gave a value for 43, and was 0.13 eV off on average (7% of the gap). That missed our marks, but beat predicting no change between like cases. Against 24 measured levels of transition metals placed likewise, HSE06 was 0.18 eV off on average (13% of the gap). That passed our check. Against 9 measured levels in insulators, which are less surely assigned, HSE06 gave a value for 7, and was 0.54 eV off on average (8% of the insulator's calculated gap), mostly too low. That missed our marks, but beat predicting no change between like cases. Against 36 measured valence offsets at insulators, HSE06 was 0.73 eV off on average (36% of their size), mostly too low. That missed our marks, but beat predicting no change between like cases. HSE06's isotropic hyperfine couplings were a median of 22% from 9 measured ones. That missed our marks, but beat predicting no change between like cases. For SiO₂ on strained Si₀.₅Ge₀.₅(001), the HSE06 barrier for electrons from Si₀.₅Ge₀.₅ into amorphous SiO₂, as a mean over its interfaces, is 0.70 eV (23%) under one laboratory's measurement. On SiO₂ on strained Si₀.₅Ge₀.₅(001): The disorder of so small a cell leaves a built-in field of about 0.5 V/nm in the film, in HSE06, which shifts its levels with depth."], "members": [{"member": "a dangling bond on Si, backed by three O, at H113, 3.2 Å into the amorphous SiO₂ from interface 2, strained Si₀.₅Ge₀.₅(001) under SiO₂", "note": "At mid-gap HSE06 has the charge 0 when bare, and −1 with the passivant. The stack was built round an H atom at this site, so a larger passivant may have less room than one that was there as the insulator grew. In HSE06 the passivant isn't only a cap, as it also bonds to other atoms: in charge −1, Si121. Such a charge's energies aren't those of one bond.", "HSE06": 7.4, "HISS": 7.41, "r²SCAN": 7.72}, {"member": "a dangling bond on Si, backed by two Si and one Ge, at H110, 0.8 Å into the Si₀.₅Ge₀.₅ from interface 2, strained Si₀.₅Ge₀.₅(001) under SiO₂", "note": "At mid-gap HSE06 has the charge 0 when bare, and −1 with the passivant. The stack was built round an H atom at this site, so a larger passivant may have less room than one that was there as the insulator grew. In HSE06 the passivant isn't only a cap, as it also bonds to other atoms: in charge −1, Si128. Such a charge's energies aren't those of one bond.", "HSE06": 6.02, "HISS": 5.94, "r²SCAN": 6.36}], "agreement": {"margin": 0.05, "all methods": {"on_each_member's_sign": {"agree": 2, "disagree": 0}, "on_each_pair's_order": {"agree": 1, "disagree": 0}}, "HISS against HSE06": {"on_each_member's_sign": {"agree": 2, "disagree": 0}, "on_each_pair's_order": {"agree": 1, "disagree": 0}, "mean_difference": -0.035, "mean_absolute_difference_as_percent_of_the_mean_size": 0.7, "mean_absolute_difference_in_changes_between_members_as_percent_of_their_mean_size": 6.5}, "r²SCAN against HSE06": {"on_each_member's_sign": {"agree": 2, "disagree": 0}, "on_each_pair's_order": {"agree": 1, "disagree": 0}, "mean_difference": 0.33, "mean_absolute_difference_as_percent_of_the_mean_size": 4.9, "mean_absolute_difference_in_changes_between_members_as_percent_of_their_mean_size": 1.4}}}, {"quantity": "the energy that passivation takes up, in eV, with atoms exchanged with their elements and the Fermi level at mid-gap in Si₀.₅Ge₀.₅", "methods_and_checks": ["Plane-wave PAW DFT, with waves that fade out about a cutoff of 510 eV and end at 561, the one k-point (¼, ¼, ¼) and 0.01 eV of Gaussian smearing. The meta-GGA r²SCAN and the screened hybrid HSE06 each relaxed all the atoms, at a fixed lattice. The learned potential PET-MAD proposed the forms. Each defect is in its lowest held charge, and a group such as OH is whole unless a note says otherwise. A layer's band edges are calculated apart, in the same functional on a k-mesh, and lined up by the potential at its inner atoms. They are the bulk material's, and lack a thin layer's confinement, though a monolayer's are those of the lone sheet. A crystal's have r²SCAN's shift from spin–orbit coupling, which nothing else has, and a glass's lie in the tails of its bands. Against 10 measured activation energies of H₂'s reaction with dangling bonds and of the H's loss, with zero-point terms, HSE06 was 0.35 eV off on average (16% of their size). That missed our marks, but beat predicting no change between like cases. The others' mean misses were: HISS 0.36 eV (17%), r²SCAN 0.39 eV (18%). At the Si and Ge of a channel, its barriers counted from H₂ in the gas were on average 0.33 eV too low (21%), and its energies to free an H atom 0.48 eV too high (18%). Some of the measured barriers count from H₂ dissolved in the oxide, which could move that first error by 0.1 eV (6%) either way. Those are all in Si, SiGe, SiC or SiO₂, and no other material's, passivant's or step's energy was checked. r²SCAN's anharmonic X–H stretches were on average 2.6% from 12 measured ones, some of them on free surfaces. That failed our check, as it did no better between like cases than predicting no change. Against 10 measured levels of dangling bonds at Si and SiC under SiO₂, HSE06 was 0.58 eV off on average (28% of the gap). That failed our check, as it did no better between like cases than predicting no change. On Si its +1/0 levels were on average 0.31 eV too low (28%), and its 0/−1 levels 0.13 eV too high (12%). On SiC those of a C adatom over a second-layer C, which may not be the measured centre, were 2.01 eV too high (62%). Against 46 measured levels of main-group defects in bulk crystals, placed in the middle of such stacks' channels, HSE06 gave a value for 43, and was 0.13 eV off on average (7% of the gap). That missed our marks, but beat predicting no change between like cases. Against 24 measured levels of transition metals placed likewise, HSE06 was 0.18 eV off on average (13% of the gap). That passed our check. Against 9 measured levels in insulators, which are less surely assigned, HSE06 gave a value for 7, and was 0.54 eV off on average (8% of the insulator's calculated gap), mostly too low. That missed our marks, but beat predicting no change between like cases. Against 36 measured valence offsets at insulators, HSE06 was 0.73 eV off on average (36% of their size), mostly too low. That missed our marks, but beat predicting no change between like cases. HSE06's isotropic hyperfine couplings were a median of 22% from 9 measured ones. That missed our marks, but beat predicting no change between like cases. For SiO₂ on strained Si₀.₅Ge₀.₅(001), the HSE06 barrier for electrons from Si₀.₅Ge₀.₅ into amorphous SiO₂, as a mean over its interfaces, is 0.70 eV (23%) under one laboratory's measurement. On SiO₂ on strained Si₀.₅Ge₀.₅(001): The disorder of so small a cell leaves a built-in field of about 0.5 V/nm in the film, in HSE06, which shifts its levels with depth."], "members": [{"member": "a dangling bond on Si, backed by three O, at H113, 3.2 Å into the amorphous SiO₂ from interface 2, strained Si₀.₅Ge₀.₅(001) under SiO₂", "note": "At mid-gap HSE06 has the charge 0 when bare, and −1 with the passivant. The stack was built round an H atom at this site, so a larger passivant may have less room than one that was there as the insulator grew. In HSE06 the passivant isn't only a cap, as it also bonds to other atoms: in charge −1, Si121. Such a charge's energies aren't those of one bond.", "HSE06": -4.68, "HISS": -4.88, "r²SCAN": -4.89}, {"member": "a dangling bond on Si, backed by two Si and one Ge, at H110, 0.8 Å into the Si₀.₅Ge₀.₅ from interface 2, strained Si₀.₅Ge₀.₅(001) under SiO₂", "note": "At mid-gap HSE06 has the charge 0 when bare, and −1 with the passivant. The stack was built round an H atom at this site, so a larger passivant may have less room than one that was there as the insulator grew. In HSE06 the passivant isn't only a cap, as it also bonds to other atoms: in charge −1, Si128. Such a charge's energies aren't those of one bond.", "HSE06": -3.3, "HISS": -3.41, "r²SCAN": -3.53}], "agreement": {"margin": 0.05, "all methods": {"on_each_member's_sign": {"agree": 2, "disagree": 0}, "on_each_pair's_order": {"agree": 1, "disagree": 0}}, "HISS against HSE06": {"on_each_member's_sign": {"agree": 2, "disagree": 0}, "on_each_pair's_order": {"agree": 1, "disagree": 0}, "mean_difference": -0.155, "mean_absolute_difference_as_percent_of_the_mean_size": 3.9, "mean_absolute_difference_in_changes_between_members_as_percent_of_their_mean_size": 6.5}, "r²SCAN against HSE06": {"on_each_member's_sign": {"agree": 2, "disagree": 0}, "on_each_pair's_order": {"agree": 1, "disagree": 0}, "mean_difference": -0.22, "mean_absolute_difference_as_percent_of_the_mean_size": 5.5, "mean_absolute_difference_in_changes_between_members_as_percent_of_their_mean_size": 1.4}}}]}